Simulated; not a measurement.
{"formula": "Li2AuCd2", "space_group": "C2/m", "property": "optical response and colour of a metal", "method": {"name": "r²SCAN", "program": "dft", "known_error": "In our tests on 21 metals, its reflectance near 633 nm missed the measured one by 4 percentage points in the median, but by 19 to 28 in copper, TiN and AuAl₂, and in an earlier test by 38 in VN."}, "notes": ["The spectrum is that of independent particles, without local fields or spin–orbit coupling. The free electrons' damping isn't calculated, but taken as 0.1 eV. The transitions between bands are smeared by 0.1 eV, and their lifetimes, which would smooth peaks and dips, are left out.", "A reflectance is a flat surface's at normal incidence, and the colour is that of its mirror reflection in daylight. They and ε are means over polarisations. The film is free-standing and has that mean ε, and the sunlight is AM1.5G. The sphere is far smaller than the wavelength, and a value for a range is a mean over photon energy.", "r²SCAN puts the filled d bands of Au too high, so any transitions from them begin too low, in a true metal by some tenths of an eV.", "The lowest plasmon is taken as the first energy at which ε₁ rises through zero with an ε₂ under 2, or under 5 if that zero is sharp. The strongest peak of energy loss can lie far higher."], "structure": {"cell": {"a": 8.03, "b": 4.649, "c": 5.432, "beta": 119.3}, "sites": [["Li", "4i", 0.1956, 0, 0.5866], ["Au", "2a", 0, 0, 0], ["Cd", "4i", 0.3983, 0, 0.1954]], "relaxed_in": "r²SCAN", "starting_structure": "a calculated one from the Alexandria database"}, "values": {"unscreened_plasma_energy_of_free_electrons_eV": 7.17, "least_unscreened_plasma_energy_over_polarisations_eV": 6.01, "polarisation_of_plasmon_and_onset": "in the direction in which the crystal conducts best", "lowest_plasmon_eV": 7.74, "interband_onset_eV": null, "reflectance_percent": {"450 nm": 71, "550 nm": 82, "633 nm": 81, "650 nm": 80}, "permittivity_at_633_nm": {"ε1": -18, "ε2": 9.5}, "interband_ε2": {"0.5 eV": 61, "0.75 eV": 33, "1 eV": 19, "1.25 eV": 14, "1.5 eV": 12, "2 eV": 8.0, "3 eV": 3.0, "5 eV": 3.7}, "plasmonic_quality_−ε1/ε2_at_633_nm": 1.9, "colour_CIELAB": {"L*": 92, "a*": -4, "b*": 9, "C*": 10}, "sunlight_absorbed_by_an_opaque_piece_percent": 20, "daylight_through_a_10_nm_film_percent": 42, "width_of_hyperbolic_range_eV": 0.0, "absorption_of_a_small_sphere_in_water_um2_per_um3": {"400 to 700 nm": 38, "700 to 1350 nm": 2.9}, "mean_interband_ε2_from_800_to_2500_nm": 24}, "ground_state": {"method": "r²SCAN", "program": "dft", "energy_above_hull_meV_per_atom": 7, "magnetic_order": "none"}, "notes_on_the_results": {"notes": ["The free electrons' plasma energy is 7.17 eV (7.7 along b, 7.7 along a and 6.0 perpendicular to the ab plane). The plasmon is given for light polarised in the direction in which the crystal conducts best. That polarisation's ε₁ first rises through zero at 3.27 eV, but with an ε₂ of 3.7 that is too damped to count as a plasmon. With such a loss a zero counts only if its width is under a fifth of its energy, and this one's width is 0.80 eV. The lowest zero that is sharp, or has little loss, is the plasmon at 7.74 eV.", "Up to 8 eV, the mean ε₂ of the transitions between bands has a local peak of 9.1 at 3.8 eV. For light polarised in the direction in which the crystal conducts best, the ε₂ of the transitions between bands is already over 1 at 0.3 eV, the lowest energy that is looked at, so no onset is given. A clear window, in which it stays under 1 just above the plasmon, is looked for only where the plasmon lies under 5 eV.", "At 633 nm, depending on the polarisation, the reflectance runs from 75 to 84%, a contrast of 10 points by the unrounded values.", "Between 0.5 and 5 eV, a small sphere of it in water absorbs with its most prominent peak at 2.95 eV, where its cross-section for each volume is 113 μm² per μm³ and ε is −3.7 + 2.1i for the polarisation that absorbs most. By 5 eV that cross-section has risen further, to 139. The sphere's plasmon needs ε₁ near −3.5 and a small ε₂.", "From 2.96 eV to 3.27 eV, ε₁ is negative for one polarisation and positive for another, and that is the widest of several such stretches. But to count as hyperbolic it has to be larger in size than ε₂ in both, and no such range is 0.05 eV wide. Within that stretch it comes nearest at 3.12 eV, where ε is −1.6 + 2.7i along a and 1.1 + 6.5i perpendicular to the ab plane.", "The remaining notes are on the crystal's structure and ground state.", "The crystal's structure is within 0.1 Å of space group R-3m."]}, "run_times": {"this_property": ["r²SCAN single point with independent-particle optics (5 atoms, 672 k-points, 61 bands, k·p interpolation between the k-points): 59 s on 4 vCPUs (Intel Xeon)."]}}